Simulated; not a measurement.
{"step": "Co(CO)4* → Co(CO)3* + CO*", "covered_by": "H*, 15 in the cell, or 12.8 a nm²", "face": "CoSi(100)", "about": "Part of a network of reactions for the thermal atomic layer deposition of CoSi on itself. The slab was cut from the crystal at rev-vdW-DF2's lattice (a = 4.419 Å), and is 7.5 Å thick, with its lowest 50% of atoms held and Co and Si outermost. In rev-vdW-DF2 it had the lowest surface energy, by only 1 to 3%, of 29 endings of 6 low-index faces that aren't polar, each in its smallest cell, at chemical potentials midway between those of the film's equilibria with its two neighbouring solids. In rev-vdW-DF2's tests of this slab with Cl, CO and an adatom, a finer k-mesh than the energies' moved an energy of adsorption by up to 0.008 eV (0.5%), a wider cell (where the site was the same) by 0.005 eV (0.3%), and more held layers by 0.01 eV (0.7%), where the percentages are of those energies' mean size. The clean slab has no moment in rev-vdW-DF2, but r²SCAN+rVV10 has a magnetic state that is 20 meV an atom lower, which isn't used.", "method": "Plane-wave PAW DFT in our DFT code. rev-vdW-DF2 made the structures and vibrations, from starts that learned potentials proposed, and r²SCAN+rVV10, optB88-vdW and RPBE are single points on those structures. optB88-vdW is close kin to rev-vdW-DF2, so their agreement shows little. RPBE has no dispersion, so it binds large fragments too weakly, to the slab and to each other. A star marks what is adsorbed. Energies are electronic, with no zero-point energy unless they say so. PET-MAD ran with D3 dispersion. The slab is Co48Si48, with its lowest 48 atoms held, in a cell of 1.17 nm² by 25 Å, with a dipole correction. Its k-mesh is 2×2 shifted for structures and 3×3 for energies, which are extrapolated from a Gaussian smearing of 0.2 eV. Each energy had a search for lower electronic states. rev-vdW-DF2's also tested for a magnet, and the other methods have spin only where it found one. In a bond or a structure the slab's atoms are marked (s) and the layer's (l), and z is from the slab's highest atom under the layer alone. Atoms count as bonded within 1.22 times the sum of their covalent radii plus 0.1 Å, and hollows of different stacking aren't told apart. Wavenumbers are with the slab held still, so by the reduced mass the stretch of a bond to one of its atoms is too low, by up to about half where that atom is much the lighter. The layer is held still too, so the stretch of a heavy atom's bond to one of its light atoms can be several times too low. The layer's copies are spectators, and whatever the equation names is added to them. Every structure has that same count, which stay whole on the slab but are arranged anew, and its energy is taken against the layer alone, as its own search arranged it, which needn't be the lowest way. What is added can squeeze the spectators into the rest of a small cell, which can cost more than on a wide face at this coverage. Only a metal atom that is added, bare or in a complex, may bond to spectators, and not if one of its ligands is their like. Any other bond to one counts as another species, and so as another step. Whether such a layer would form, or last at a process's temperature, isn't tested here. Each reactant and product is at its lowest found, in a cell of its own with the whole layer. But Co(CO)4* was sought by landing the free molecule, so a lower form may lie behind a barrier. A path may pass through such a form, and the values still count from the given one.", "the_layer_alone_in_rev-vdW-DF2": {"copies_by_their_bonds": {"H to 1 Co and 1 Si": 12, "H to 1 Co": 3}}, "search": "The learned potential PET-MAD began 18 scans and 40 guesses with the bonds half made, tried tops in 112 further arrangements of the spectators, and refined the lowest. DFT tried 2 of its lowest paths, and a lower one may exist. Moves between sites, of the spectators too, are taken to be faster than the step.", "known_errors": ["Against 15 barriers of small molecules on Ru, Rh, Ir and NiAl, derived from measurements (three are those of functionals that match molecular beams, one of them RPBE), the mean absolute error was 0.41 eV (46% of the mean size) in rev-vdW-DF2, 0.50 (55%) in r²SCAN+rVV10, 0.35 (39%) in optB88-vdW and 0.16 (18%) in RPBE. On average rev-vdW-DF2 put the 7 from the gas 0.56 eV (77%) too low, the 5 splittings on the surface 0.29 eV (31%) too low and the 3 recombinations 0.28 eV (22%) too high. In rev-vdW-DF2, 29 differences between them of over 0.2 eV (0.87 on average) were 58% off, and 86% had the right sign. So rev-vdW-DF2 missed our pass mark (0.2 eV and 25%, with differences under 50% off and 85% right in sign). RPBE met it. Trends between faces are barely tested. No measured case had a halogen, a precursor or a large ligand, or was on Mo or a silicide.", "In all 26 whole reactions that were checked against tabulated enthalpies (of metal halides, carbonyls and RuO₄), all four methods put the way from the gaseous precursor to the film too far uphill, by a mean 1.6 to 1.9 eV a molecule (47% to 57% of the mean size). Their spread doesn't show this error, and how it's shared among the steps is unknown.", "That check is of clean faces. Among spectators only two values were checked, water's binding among O on Ru and CO's barrier to burning among O on Rh (with 0.44 of a layer, against the measured 0.5), and the mean absolute error was 0.18 eV (20% of the mean size) in rev-vdW-DF2, 0.33 (37%) in r²SCAN+rVV10, 0.18 (21%) in optB88-vdW and 0.27 (30%) in RPBE. These are too few for a pass.", "A lower arrangement may exist. A fragment that is no step's reactant has seldom had such a start.", "Of 161 random states and tops on covered faces, a search twice as long from another seed found one lower by over 0.1 eV for 29 (18%), by 1.12 eV at most, and only a higher one for 25. It found one for 1 of the 2 that had none.", "In 14 random cases with no spin in the narrower cells, VASP's r²SCAN+rVV10 gave the saddles' heights over their two ends within 0.008 eV of this program's on average (1.0% of their mean size), and 0.04 eV at worst."], "outcome": "The top is a saddle that was converged on DFT's forces, with a negative curvature along its mode. DFT relaxations from its two sides gave the structures before and after it. Those could stop at 0.05 eV/Å, so either may be a shelf and no true minimum.", "top_above_the_reactants_eV": {"covered": {"rev-vdW-DF2": 0.32, "r²SCAN+rVV10": 0.43, "optB88-vdW": 0.21, "RPBE": 0.44, "range": "0.23 eV, 66% of their mean size (0.22 eV without RPBE)"}}, "top_above_the_free_molecule_eV": {"covered": {"rev-vdW-DF2": -1.13, "r²SCAN+rVV10": -1.09, "optB88-vdW": -1.03, "RPBE": 0.54, "range": "1.67 eV, 176% of their mean size (0.10 eV without RPBE)", "signs": "differ, but only by RPBE's"}, "clean": {"rev-vdW-DF2": -2.81, "r²SCAN+rVV10": -3.01, "optB88-vdW": -2.76, "RPBE": -1.41}}, "rise_of_the_top_from_the_clean_face_eV": {"rev-vdW-DF2": 1.68, "r²SCAN+rVV10": 1.93, "optB88-vdW": 1.73, "RPBE": 1.96, "range": "0.28 eV, 15% of their mean size (0.25 eV without RPBE)", "signs": "agree"}, "entrance": "PET-MAD pressed the molecule through the layer onto the slab and lifted it off in several ways, and DFT relaxed only the highest point of the lowest one or two, with the height of its centre held and springs that keep its bonds from stretching far, which can raise it. A point whose layer then moved by over 0.8 Å is passed over, so the easiest way in may be lower. It lay 3.8 Å from the slab, and at -0.39 eV against the free molecule in rev-vdW-DF2. So no clear barrier over the gas was seen, but the potential may hide one further in.", "rates": {"about": "By transition-state theory, at kT/h over the highest in free energy of the top and the two sides, with no tunnelling, diffusion or count of equivalent paths. Where two fragments meet, a constant is per site, and is to be multiplied by both coverages. The adsorbate's atoms vibrate harmonically on a rigid slab, with imaginary modes and those under 50 cm⁻¹ raised to that, which understates the entropy of what is loosely bound. They leave out the layer's own vibrations and the entropy of its arrangements. The products apart have no energy here, so no rise to them is counted.", "°C": [200, 300, 400], "forward": {"rev-vdW-DF2_zero_point_change_to_the_top_eV": -0.06, "rev-vdW-DF2_prefactor_over_the_top_at_300_°C_per_s": "3.1e+13", "log10_rate_constant_per_s": {"rev-vdW-DF2": [10.7, 11.2, 11.6], "r²SCAN+rVV10": [9.5, 10.2, 10.8], "optB88-vdW": [11.8, 12.2, 12.4], "RPBE": [9.4, 10.2, 10.7], "range": [2.4, 2.0, 1.7], "range_without_RPBE": [2.3, 2.0, 1.6]}}, "from_the_gas": {"about": "Of an ideal gas that is trapped at every collision, and then either leaves or takes this step, on 15 sites a nm². It assumes a free way to where the path begins, which may be a ready hole in the layer, so the real chance may be orders of magnitude lower.", "collisions_per_site_and_s_at_10_Pa": [6200.0, 5600.0, 5200.0], "log10_chance_per_collision_if_the_way_in_is_free": {"rev-vdW-DF2": [0.0, 0.0, 0.0], "r²SCAN+rVV10": [0.0, 0.0, 0.0], "optB88-vdW": [0.0, 0.0, 0.0], "RPBE": [-12.3, -11.1, -10.3], "range": [12.3, 11.1, 10.3], "range_without_RPBE": [0.0, 0.0, 0.0]}}}, "in_rev-vdW-DF2": {"apart": {"Co(CO)4*": "Co to 1 Co and 1 Si; C to 1 Co and 1 Si; O to 1 Si"}, "along_the_path": {"before": {"eV_against_the_top_on_the_structures_mesh": -0.27, "parting_Co1–C6_Å": 2.0, "bonded": "Co to 1 Co and 1 Si; C to 1 Co (×2); O to 1 Co"}, "top": {"eV_against_the_top_on_the_structures_mesh": 0.0, "parting_Co1–C6_Å": 2.39, "bonded": "Co to 1 Co and 2 Si; C to 1 Co (×2)"}, "after": {"eV_against_the_top_on_the_structures_mesh": -1.87, "parting_Co1–C6_Å": 2.83, "bonded": "Co to 2 Co and 2 Si; C to 1 Co (×2); Co to a spectator's H"}}, "at_the_top": {"bonds_to_the_slab_Å": {"Co1–Si(s)": [2.46, 2.76], "Co1–Co(s)": [2.56], "C6–Co(s)": [1.77], "C8–Co(s)": [2.19]}, "own_bonds_Å": {"Co1–C2": 1.76, "C2–O3": 1.16, "Co1–C4": 1.79, "C4–O5": 1.15, "C6–O7": 1.17, "Co1–C8": 1.86, "C8–O9": 1.18}, "bader_charge_e": -0.51, "bader_charges_e": {"Co1": 0.47, "C2": 0.9, "O3": -1.1, "C4": 0.95, "O5": -1.1, "C6": 0.82, "O7": -1.11, "C8": 0.77, "O9": -1.09}, "work_function_eV": {"the_layer_alone": 4.77, "with_it": 5.29}, "wavenumbers_cm-1": "136i 35 53 62 76 79 89 98 115 140 148 279 329 336 379 396 441 445 462 479 495 527 538 1799 1902 1981 2020", "to_the_nearest_spectators_Å": ["Co1–H(l) 2.36", "O9–H(l) 2.60", "C6–H(l) 2.72"], "structure_Å": "Co1 0.00 0.00 1.85; C2 1.11 -0.98 2.81; O3 1.76 -1.63 3.51; C4 -0.77 1.04 3.09; O5 -1.26 1.64 3.93; C6 1.10 2.11 1.62; O7 1.55 2.68 2.53; C8 -1.59 -0.96 1.83; O9 -2.44 -1.45 2.48; Si(s) -0.93 0.06 -0.75; Si(s) 1.59 -0.60 0.07; Co(s) 0.65 1.62 -0.02; Co(s) -2.48 -1.48 -0.10; H(l) 0.23 -1.92 0.51; H(l) -1.92 -3.79 1.50; H(l) 3.49 1.40 0.55"}}, "notes": ["The clean face's top is no saddle.", "Past the top further bonds part, to give Co(CO)2* + 2 CO*, so the path doesn't end at the equation's products.", "In RPBE the reactant lies above the free molecule at this structure, so barriers and rates from that state mean little there."], "doubts": ["Some of these results are doubtful; see the notes after them."], "notes_on_the_results": {"doubts": ["On PET-MAD 14 of 56 starts of Co(CO)4* broke up, so it may split where it reaches the slab, as most of those starts put it in a ready hole in the layer. Its state is only the lowest that stayed whole."]}, "run_times": ["a search for a fragment's layers with the learned potential PET-MAD (124 atoms): 2,853 s on 16 vCPUs (AMD EPYC).", "anneals by molecular dynamics, and relaxations with a learned potential, and not DFT (111 atoms): 105 s on one shared H100.", "relaxations with a learned potential, and not DFT (111 atoms): 2 s on one shared H100.", "rev-vdW-DF2 relaxation of a slab in our DFT code, 4 runs (111 atoms): 65 to 125 s each on 16 vCPUs (AMD EPYC).", "rev-vdW-DF2 single point on a slab in our DFT code, with a search for lower electronic states, 4 runs (111 to 120 atoms): 77 to 1,080 s each on 16 vCPUs (AMD EPYC, Intel Xeon).", "a search for a fragment's poses with the learned potential PET-MAD (105 atoms): 2,610 s on 16 vCPUs (AMD EPYC).", "a search for a step's saddles with the learned potential PET-MAD, 2 runs (105 to 120 atoms): 3,470 to 3,543 s each on 16 vCPUs (AMD EPYC).", "a search for a fragment's poses among spectators with the learned potential PET-MAD (120 atoms): 1,114 s on 16 vCPUs (AMD EPYC).", "rev-vdW-DF2 search for a saddle and its ends in our DFT code, with the learned potential PET-MAD choosing the steps (120 atoms): 9,775 s on 16 vCPUs (Intel Xeon).", "r²SCAN+rVV10 single point on a slab in our DFT code, with a search for lower electronic states, 2 runs (111 to 120 atoms): 251 to 366 s each on 16 vCPUs (Intel Xeon).", "optB88-vdW single point on a slab in our DFT code, with a search for lower electronic states, 2 runs (111 to 120 atoms): 115 to 215 s each on 16 vCPUs (Intel Xeon).", "RPBE single point on a slab in our DFT code, with a search for lower electronic states, 2 runs (111 to 120 atoms): 41 to 53 s each on 16 vCPUs (AMD EPYC).", "rev-vdW-DF2 force constants of an adsorbate by finite differences in our DFT code, 2 runs (120 atoms): 394 to 1,556 s each on 16 vCPUs (AMD EPYC, Intel Xeon)."]}